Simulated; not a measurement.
{"formula": "Ti6V2Mo", "space_group": "P-1", "property": "relaxed structure and formation energy", "method": {"name": "r²SCAN", "program": "dft", "known_error": "On magnetic metals in our tests, it missed measured formation enthalpies by 0.08 eV per atom and volumes by 2% on average. Its competing phases and elements may have used any of our builds. Put on one zero, their energies agreed within 0.13 meV per atom in nine of ten, but about one magnetic run in fifty ended in another state."}, "notes": ["A learned potential took the relaxation's first steps, and DFT finished it. No distortion of lower symmetry was looked for, except any that an order of spins or orbitals brings, so the crystal may be unstable against one.", "The hull is built from a list of measured and predicted phases of these elements, in the same method. Most of those were relaxed by a learned potential and then loosely by DFT, which in a few left the potential's cell as it was.", "In our tests the cohesive energies of 22 transition metals missed by 0.4 eV per atom on average, and a compound carries its elements' errors in proportion.", "The states at the Fermi level are averaged over about 0.1 eV.", "A label such as Ti1 counts that element's sites, in the structure's order.", "The formation energy is relative to ω-Ti (lower in r²SCAN than its usual form), bcc V and bcc Mo.", "Our list of phases has no other structure of this formula, so none was compared.", "r²SCAN can give a metal moments that are too large, or that the real one lacks, and can choose the wrong order."], "structure": {"cell": {"a": 2.862, "b": 6.852, "c": 7.686, "alpha": 99.53, "beta": 90.56, "gamma": 98.47}, "sites": [["Ti", "2i", 0.1559, 0.6834, 0.1084], ["Ti", "2i", 0.2909, 0.0038, 0.6656], ["Ti", "2i", 0.4336, 0.3421, 0.2352], ["V", "2i", 0.101, 0.3384, 0.5564], ["Mo", "1a", 0, 0, 0]], "relaxed_in": "r²SCAN", "before_relaxation": {"source": "a calculated one from the Alexandria database", "space_group": "P-1", "cell": {"a": 2.819, "b": 6.884, "c": 7.691, "alpha": 99.87, "beta": 91.2, "gamma": 100.12}, "sites": [["Ti", "2i", 0.1339, 0.6775, 0.1171], ["Ti", "2i", 0.2711, 0.0043, 0.6672], ["Ti", "2i", 0.449, 0.339, 0.2281], ["V", "2i", 0.0582, 0.3442, 0.5417], ["Mo", "1a", 0, 0, 0]]}}, "values": {"formation_energy_eV_per_atom": 0.008, "energy_above_hull_meV_per_atom": 43, "cohesive_energy_eV_per_atom": 4.78, "band_gap_eV": 0.0, "states_at_fermi_level_per_eV_per_atom": 1.08, "unenhanced_sommerfeld_coefficient_mJ_per_K2_per_mol_of_atoms": 2.55, "density_g_per_cm3": 5.48, "volume_Å3_per_atom": 16.33, "magnetic_order": "antiferromagnetic", "kind_of_order_is_decided_in_this_method": true, "net_moment_μB_per_formula_unit": 0.0, "dimensions_of_bonding": 3, "is_polar": false, "nearest_neighbours_Å": {"Ti–Mo": 2.54, "V–V": 2.64, "Ti–V": 2.66}, "neighbours": {"Ti1": "2 Mo at 2.54 and 3.21 Å, 2 V at 2.71 and 3.36 Å and 9 Ti at 2.80 to 3.17 Å", "Ti2": "4 V (2 at 2.69 to 2.74 and 2 at 3.23 to 3.37 Å), 2 Mo at 2.71 and 3.26 Å and 8 Ti at 2.80 to 3.11 Å", "Ti3": "4 V (2 at 2.66, 1 at 3.09 and 1 at 3.11 Å), 8 Ti at 2.82 to 3.17 Å and 2 Mo at 2.83 and 3.34 Å", "V": "4 V (1 at 2.64, 2 at 2.86 and 1 at 3.17 Å) and 10 Ti (5 at 2.66 to 2.74 and 5 at 3.09 to 3.37 Å)", "Mo": "12 Ti (6 at 2.54 to 2.83 and 6 at 3.21 to 3.34 Å) and 2 Mo at 2.86 Å"}, "lowest_mixture_of_other_formulas": [{"formula": "Ti", "share_of_atoms": 0.639}, {"formula": "V3Mo2", "space_group": "R-3m", "share_of_atoms": 0.278, "formation_energy_eV_per_atom": -0.121, "structure_is_by_analogy": true}, {"formula": "TiV2", "space_group": "I4/mmm", "share_of_atoms": 0.083, "formation_energy_eV_per_atom": -0.016, "structure_is_from": "Alexandria"}], "energy_above_that_mixture_meV_per_atom": 43}, "run_times": {"relaxation_and_ground_state": ["The learned potential PET-OMat, first guess at the structure, which DFT may not use (9 atoms): 7 s on 4 vCPUs (AMD EPYC).", "r²SCAN single point (9 atoms, 72 k-points, spin-polarised): 18 s on 4 vCPUs (AMD EPYC).", "r²SCAN single point, 24 runs: from 6 s (9 atoms, 320 k-points, light settings) to 2.0 min (18 atoms, 450 k-points, spin-polarised) on 16 vCPUs (AMD EPYC), summing to 16 min.", "r²SCAN relaxation, 3 runs (spin-polarised): from 46 s (9 atoms, 280 k-points, 7 steps) to 3.0 min (18 atoms, 144 k-points, 10 steps) on 16 vCPUs (AMD EPYC), summing to 6.5 min.", "r²SCAN single point with band energies, 2 runs (18 atoms, 450 k-points, spin-polarised): 2.9 min (bands at 213 k-points) and 2.9 min (bands at 214 k-points) on 16 vCPUs (AMD EPYC).", "Together these used 7.5 vCPU-hours."]}}